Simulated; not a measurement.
{"formula": "Cu3TaS4", "space_group": "P-43m", "property": "point defect", "of": {"defect": "P on S's site"}, "method": {"name": "HSE06 supercell at one k-point, with the atoms held where r²SCAN left them after a search in PBEsol, and corrected for its size", "program": "VASP 6.6.1, with our DFT code for the band gap and the permittivities, and pydefect 0.10.1 for the correction"}, "notes": ["Charges from +1 to −1 were calculated, in a supercell of 48 atoms whose images lie 9.5 Å apart. There, at one mean-value k-point, away from Γ, VASP relaxed nine defect structures with PBEsol, and then, with r²SCAN, the best at each charge that the defect held. A relaxation stops, often at its first step in the second functional, once it is predicted to gain under 4 meV more in the first or 8 meV in the second, and that gain is counted. One that runs out of steps may have up to 50 meV left. The size correction (after Kumagai and Oba) uses a static permittivity of 6.1.", "Each charge's spin was chosen at a k-point that splits degenerate levels, and in PBEsol unless another came close there, so a higher one may be the true one. Only the nearest neighbours are listed, so longer bonds may be left out.", "The remaining notes are on the crystal's structure and ground state.", "r²SCAN puts Cu's and Ag's filled d levels too high, so such a compound's gap is typically 0.6 to 1.1 eV too narrow, and can close."], "caution": "Some of these results are doubtful; see the notes after them.", "values": {"host_band_gap_eV": 2.92, "stable_charges": [0, -1], "further_charges_may_be_stable": true, "transition_levels": [{"charges": "0/-1", "above_valence_band_eV": 0.91, "below_conduction_band_eV": 2.01}]}, "structure": {"cell": {"a": 5.493}, "sites": [["Cu", "3c", 0, 0.5, 0.5], ["Ta", "1b", 0.5, 0.5, 0.5], ["S", "4e", 0.2576, 0.2576, 0.2576]], "relaxed_in": "r²SCAN", "starting_structure": "a calculated one from the Materials Project"}, "ground_state": {"method": "r²SCAN", "program": "our DFT code", "energy_above_hull_meV_per_atom": 0, "magnetic_order": "none"}, "notes_on_the_results": {"notes": ["VASP then ran HSE06 on three of the defect's structures and on the perfect cell, with the atoms held. Those are the states that were stable in r²SCAN or might become so, and the hybrid hasn't tested any other charge. The valence-band top is the perfect cell's highest level, moved by r²SCAN's step from its k-point to the true top, and the gap of 2.9 eV is HSE06's by our DFT code. These values leave out spin–orbit coupling, which narrows the ground state's gap by 0.05 eV.", "A charge of +1 isn't counted, since its last carriers may belong to the host, and stay near the defect only in so small a cell. But it may be a real state of the defect.", "As the Fermi level rises through the gap, the defect's charge seems to go from +1 to 0, then −1. (+1/0) isn't settled, and came out 0.04 eV above the valence-band top and 2.88 eV below the conduction-band bottom. (0/−1) lies 0.91 eV above the valence-band top and 2.01 eV below the conduction-band bottom.", "Counting from the valence-band top, the study from r²SCAN's energies, in the same gap, has (0/−1) at 1.15 eV. Not all of that study's levels are settled.", "At a charge of −1, it has 3 Cu at 2.31 Å and 1 Ta at 2.33 Å, where S had 1 Ta at 2.31 Å and 3 Cu at 2.36 Å. At a charge of 0, with one unpaired electron and 57% of the atoms' spin on one P, two Cu and one S, it has 3 Cu at 2.28 to 2.35 Å and 1 Ta at 2.35 Å, where S had 1 Ta at 2.31 Å and 3 Cu at 2.36 Å. At a charge of +1, with two unpaired electrons and 46% of the atoms' spin on one P and three Cu, it has 3 Cu at 2.32 to 2.34 Å and 1 Ta at 2.37 Å, where S had 1 Ta at 2.31 Å and 3 Cu at 2.36 Å.", "HSE06 often makes so wide a gap too narrow, by a few tenths of an eV or, in the widest, by over 2 eV, so levels may lie further from one edge or both than is given, and one just inside the true gap may be missed."], "on_the_method": {"known_error": "Only two deep acceptors' levels were checked, which were 0.06 and 0.13 eV deeper than measured."}}, "run_times": {"this_property": ["Our DFT code, r²SCAN single point (8 atoms, 54 k-points): 5 s on 4 vCPUs (AMD EPYC 9R45).", "Our DFT code, HSE06 single point with band energies (8 atoms, 54 k-points, bands at 4 k-points): 18 s on 16 vCPUs (AMD EPYC).", "Our DFT code, r²SCAN single point with band energies (8 atoms, 108 k-points, bands at 4 k-points): 3 s on 4 vCPUs (AMD EPYC).", "Our DFT code, r²SCAN DFPT Γ-point phonons, permittivity and Born charges with their ground state (8 atoms, 5×5×5 k-mesh, further k-points of its own for the field's response): 19 s on 16 vCPUs (AMD EPYC).", "pydefect, finite-size charge corrections, 14 runs: 2 to 3 s each on 4 vCPUs, summing to 29 s.", "Its runs, timed or not, include those on the perfect crystal, and the semilocal search for the defect's structures."]}}